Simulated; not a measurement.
{"formula": "C4H16Br6N2Sn", "space_group": "Pnnm", "property": "band gap", "method": {"name": "HSE06, without phonons or spin–orbit coupling, but for the values that name the coupling", "program": "dft", "known_error": ""}, "notes": ["The change that spin–orbit coupling makes to the gap is from HSE06 made self-consistent with it."], "structure": {"cell": {"a": 7.461, "b": 14.633, "c": 7.469}, "sites": [["N", "4g", 0.3188, 0.3668, 0], ["H", "4g", 0.0628, 0.4266, 0], ["H", "4g", 0.445, 0.7105, 0], ["H", "8h", 0.0806, 0.3213, 0.1195], ["H", "8h", 0.1417, 0.9044, 0.3907], ["H", "8h", 0.1286, 0.7397, 0.3809], ["Sn", "2a", 0, 0, 0], ["C", "4g", 0.1207, 0.3585, 0], ["C", "4g", 0.4117, 0.2772, 0], ["Br", "4g", 0.1856, 0.848, 0], ["Br", "8h", 0.21, 0.0664, 0.2495]], "relaxed_in": "r²SCAN+rVV10", "starting_structure": "a calculated one from the Materials Project"}, "values": {"band_gap_eV": 2.83, "gap_type": "direct", "valence_top_at": "Γ", "conduction_bottom_at": "Γ", "least_direct_gap_eV": 2.83, "band_gap_with_spin_orbit_eV": 2.79, "least_direct_gap_with_spin_orbit_eV": 2.79}, "ground_state": {"method": "r²SCAN+rVV10", "program": "dft", "energy_above_hull_meV_per_atom": 61, "band_gap_eV": 2.12, "band_gap_with_spin_orbit_eV": 2.09, "magnetic_order": "none"}, "run_times": {"this_property": ["HSE06 single point with band energies (58 atoms, 8 k-points, bands at 4 k-points): 24 s on 32 vCPUs (AMD EPYC).", "HSE06 single point (58 atoms, 8 k-points): 11 s on 32 vCPUs (AMD EPYC).", "HSE06+SOC single point (58 atoms, 8 k-points): 56 s on 32 vCPUs (AMD EPYC).", "Together these used 49 vCPU-minutes."]}}